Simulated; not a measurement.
{"formula": "TiMoGe4", "space_group": "Cmmm", "property": "orbital make-up of the electronic states", "method": {"name": "r²SCAN, with Löwdin's projections of the states", "program": "our DFT code", "known_error": "In our tests on 61 crystals, our DFT code and VASP agreed within 0.05 eV on a centre and 1 point on a share nine times in ten, but another choice of orbitals often changes a share by 10 to 60% of itself, and typically moves a centre by 0.1 eV, or by 0.3 for an early metal's d and 0.7 for a metal's p."}, "notes": ["Our DFT code projects the states on free atoms' orbitals, made orthogonal by Löwdin's method, and our own script averages over energy, so counts and shares are approximate.", "A shell's centre is the mean energy of the middle 80% of its filled states, over all its element's atoms, and its marks are the means around their 10% and 90% points. Its count includes its share of the bonds, so a formally empty shell has one too.", "Energies are from the Fermi level, and states are counted down to −17 eV. A shell may have gaps between its marks, so its centre is a mean and needn't be a level. Weight in a distant band can pull a mark far out, and the centre too.", "Densities of states are of both spins, and are converged to about 5%, except beside narrow peaks and in dips. Those at the Fermi level are averaged over about 0.1 eV, so beside a steep edge they take in its tail.", "The rest of the states lies in shells that aren't named, such as most elements' outer s, or in no orbital, as between the atoms. Most metals' empty p shells aren't projected on, so their neighbours' counts and shares take in part of that weight."], "values": {"filled_shells": {"Ti 3d": {"electrons_per_atom": 3.0, "centre_eV": -1.5, "lower_mark_eV": -6.0, "upper_mark_eV": -0.3}, "Mo 4d": {"electrons_per_atom": 5.5, "centre_eV": -2.21, "lower_mark_eV": -6.4, "upper_mark_eV": -0.8}, "Ge 4s": {"electrons_per_atom": 1.4, "centre_eV": -8.3, "lower_mark_eV": -11.8, "upper_mark_eV": -2.6}, "Ge 4p": {"electrons_per_atom": 2.7, "centre_eV": -3.68, "lower_mark_eV": -9.3, "upper_mark_eV": -0.9}}, "states_at_the_fermi_level_per_eV_per_atom": 0.38, "mean_states_per_eV_per_atom_in_ranges_from_the_fermi_level": {"−1.5 to 0 eV": 0.72, "−0.3 to 0 eV": 0.43, "0 to 0.3 eV": 0.34, "0 to 1.5 eV": 0.34}, "shares_at_the_fermi_level_percent": {"Ti 3d": 42, "Mo 4d": 26, "Ge 4p": 25, "Ge 4s": 5, "the rest": 2}, "states_at_the_fermi_level_per_eV_per_atom_of_its_element": {"Ti 3d": 0.94, "Mo 4d": 0.58, "Ge 4s": 0.028, "Ge 4p": 0.14}}, "structure": {"cell": {"a": 4.732, "b": 8.318, "c": 4.701}, "sites": [["Ti", "2a", 0, 0, 0], ["Mo", "2c", 0.5, 0, 0.5], ["Ge", "4i", 0, 0.3353, 0], ["Ge", "4j", 0, 0.1615, 0.5]], "relaxed_in": "r²SCAN", "starting_structure": "a calculated one from the Alexandria database"}, "ground_state": {"method": "r²SCAN", "program": "our DFT code", "energy_above_hull_meV_per_atom": 123, "magnetic_order": "none"}, "notes_on_the_results": {"notes": ["Within 1.5 eV of the Fermi level the density of states, per eV and atom and averaged over about 0.1 eV, is highest (1.11) at −1.45 eV. It stays above half of that from −2.18 to −0.33 eV, which reaches beyond those 1.5 eV. Within 1.5 eV of the Fermi level it is lowest (0.23) at +1.30 eV."]}, "run_times": {"this_property": ["Our DFT code, r²SCAN single point with density of states (6 atoms, 648 k-points, 3,584-point k-mesh for the density of states): 26 s on 16 vCPUs (Intel Xeon)."]}}